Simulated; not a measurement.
{"what": "The passage of one Se atom through monolayer 1H-WSe₂ with no defect.", "series": ["Non-metal atoms through monolayer 1H-WSe₂ with no defect (the atom changes)", "Se atoms through openings in monolayer 1H-WSe₂ (the opening changes)", "Se atoms through sheets with no defect (the sheet changes)"], "method": "Plane-wave PAW DFT in VASP 6.6.1, with Gaussian smearing of 0.01 eV, and a correction of the energy for the cell's dipole. Structures, and every value that names no other method, are from r²SCAN+rVV10 on Γ alone, at its own lattice constant. Structures, paths and vibrations are on quicker settings (450 eV, coarser grids and softer datasets), and the values under energies are single points at 500 eV. At each minimum and top the next lower total moment was tried too. So was the next higher, if the free guest and the empty sheet have that much, if moments were opposed, or if the gap for turning a spin was under 1.2 eV. Where a low-lying state had two or more unpaired electrons on separate atoms, one start with those opposed was tried as well. The values of HSE06+D3(BJ), rev-vdW-DF2, RPBE+D3(0) are single points at those structures, from r²SCAN+rVV10's lowest spin state and any of another total within 0.4 eV, and not their own minima or saddles. D3 is added by the library dftd3, with no three-body term. Each value under energies includes the change that r²SCAN+rVV10 gave on a shifted 2×2 k-mesh. The periodic cell is neutral, with one guest, and the sheet free-standing, with no substrate or field. Spin is collinear, with no spin–orbit coupling. Energies are static, with no zero-point or thermal terms, except where they say so.", "search": "The learned potential PET-MAD-S 1.6 proposed the structures: it dropped the atom on up to ten spots of each face (or of one, where they're alike) and put it at 16 random places in the sheet, all within 2.5 Å of the cell's middle, and relaxed 4 ways through, of which 2 had their minima relaxed in DFT. The minima and tops given here were then relaxed in r²SCAN+rVV10, with every atom free and the cell fixed, by our own optimiser. A hop's images were roughly relaxed across it, each with a spring to its proposed place, and its saddle was then converged with no spring. A saddle's order was tested only in the guest's own vibrations. The atom was also dropped on any of the usual sites that those lacked in r²SCAN+rVV10 itself, and straight over the potential's best landing if that lay within the sheet and no other drop had reached it. The path is the lowest over all those hops, which may be joined through copies by symmetry. Hops that looked far lower than the highest weren't climbed. No path was tried on which the atom stays behind in place of one of the sheet's, or carries one away, so a lower route may exist.", "lab_check": "This kind missed its only measured barrier: r²SCAN+rVV10 gives 4.2 eV for H through flat graphene, four times the 1.0 eV that one lab infers for it (Sun et al., arXiv:1912.09220), perhaps of another process. H's binding to graphene is within 3% of a value inferred from its lifetime on graphite, and Si's bond in graphene's vacancy within 4% of its imaged length. Six of seven observed sites or moments are right. The exception is H on h-BN, which is seen on B in a thin film, and here rests unbonded. Nothing is checked for the chalcogenides, or for a barrier at a defect.", "known_errors": "The search can miss a lower path or minimum. Two random cases that were searched again, harder and from another seed, gave the same within 1 meV, which is too few to say how often. The cell's size is still untested for atoms. The other functionals are at the main one's lattice constant, so part of their spread is strain. In graphene and h-BN, RPBE gains about 0.8 eV for each Å by which the sheet's bonds lengthen in all, which can be most of a low barrier, and rev-vdW-DF2 a third of that. ", "definitions": "A minimum counts if the guest has pulled none of the sheet's atoms from its place, or else only where no other was found. A landing is the lowest such one that an atom dropped from that side relaxed into, which can lie within the sheet, or any lower one on the paths at over 2.2 Å from the middle on that side, if the way from there has the same top. A barrier is the path's top over that landing, so it leaves out the energy to get away again afterwards. The binding energy is the free atom's and the empty sheet's, less that of the deepest minimum that counts, which needn't lie on the path. A height is over the sheet's middle plane, as that lies about the atom.", "empty_sheet": {"cell": "W27Se54", "lattice_constant_A": 3.304, "faces_are_alike": true, "widest_straight_channel_radius_to_the_nuclei_A": 1.91, "cell_moment_muB": 0, "gap_between_the_cells_levels_at_Γ_eV": {"r²SCAN+rVV10": 1.68, "HSE06+D3(BJ)": 2.03}}, "free_atom_moment_muB": {"r²SCAN+rVV10": 2.0, "HSE06+D3(BJ)": 2.0, "rev-vdW-DF2": 2.0, "RPBE+D3(0)": 2.0}, "outcome": "In r²SCAN+rVV10 the top lies 4.3 eV over the free atom, so a landed atom leaves the sheet more easily than it passes, unless leaving has as high a barrier, which wasn't calculated. The top isn't a saddle, but the lowest point nearby at which the states of 0 and 2 μB cross in r²SCAN+rVV10, so this path changes its total spin there, and no rate is given. Only those two were calculated there. Each functional's energy is the mean of the two, with the weights at which r²SCAN+rVV10's forces cancel, and the top's moments, gaps and charge are those of the state of 2 μB. The guest is one of the sheet's own elements, so it can fill an empty site, or change places with one of the sheet's atoms. Only its own passage was searched, and such an exchange may be far easier, so no rate is given.", "energies": {"barrier_from_above_eV": {"r²SCAN+rVV10": 5.51, "HSE06+D3(BJ)": 5.07, "rev-vdW-DF2": 5.19, "RPBE+D3(0)": 5.75}, "binding_energy_eV": {"r²SCAN+rVV10": 1.26, "HSE06+D3(BJ)": 1.41, "rev-vdW-DF2": 1.44, "RPBE+D3(0)": 1.34}, "top_over_the_free_atom_eV": {"r²SCAN+rVV10": 4.26, "HSE06+D3(BJ)": 3.65, "rev-vdW-DF2": 3.75, "RPBE+D3(0)": 4.42}}, "agreement": {"barrier_from_above": "The 4 functionals span 0.68 eV (12% of r²SCAN+rVV10's value), and agree on the sign.", "binding_energy": "The 4 functionals span 0.18 eV (14% of r²SCAN+rVV10's value), and agree on the sign.", "top_over_the_free_atom": "The 4 functionals span 0.77 eV (18% of r²SCAN+rVV10's value), and agree on the sign."}, "landing_from_above": {"height_A": 3.81, "nearest_neighbours_A": {"Se": [2.24]}, "moment_in_the_guest's_paw_sphere_muB": 0.0, "guest_bader_charge_e": -0.27, "largest_move_of_a_sheet_atom_A": 0.1, "cell_moment_muB": 0, "gap_between_the_cells_levels_at_Γ_eV": {"r²SCAN+rVV10": 1.62, "HSE06+D3(BJ)": 1.99}}, "top_of_the_path": {"height_A": 0.0, "nearest_neighbours_A": {"W": [2.42, 2.46, 2.56]}, "moment_in_the_guest's_paw_sphere_muB": 0.2, "guest_bader_charge_e": -0.31, "largest_move_of_a_sheet_atom_A": 1.47, "sheet_bonds_opened": ["Se–W from 2.53 to 4.16 Å", "Se–W from 2.53 to 4.16 Å"], "sheet_bonds_made": ["Se–W from 4.16 to 2.74 Å", "Se–W from 4.16 to 2.74 Å"], "cell_moment_muB": {"r²SCAN+rVV10": 2.0, "HSE06+D3(BJ)": 2.0, "rev-vdW-DF2": 2.0, "RPBE+D3(0)": 2.0}, "gap_between_the_cells_levels_at_Γ_eV": {"r²SCAN+rVV10": 0.06, "HSE06+D3(BJ)": 0.42}, "energy_of_deforming_the_sheet_alone_eV": 6.19}, "path": {"about": "From above to below, in r²SCAN+rVV10 on the quicker settings and the coarser mesh. Energies count from the landing from above, and the images' include the smearing's entropy. Images are only roughly relaxed, on springs, and can lie a few per cent over a saddle. Of two humps in a hop that mirror each other only one was climbed.", "steps": [{"minimum_eV": 0.0, "height_A": 3.81, "nearest_neighbours_A": {"Se": [2.24]}}, {"hop": "climbed", "top_eV": 5.26, "images_height_A": [3.81, 3.78, 3.67, 3.37, 2.97, 2.6, 2.29, 1.94, 1.62, 1.51, 1.07, 0.0, 0.0, 0.33, -0.0], "images_eV": [0.0, 0.1, 0.58, 2.08, 2.22, 2.35, 3.21, 3.45, 4.77, 5.23, 5.28, 5.26, 5.26, 4.99, 4.39], "images_cell_moment_muB": [0.0, 0.0, 0.0, 0.0, 0.0, 0.0, 0.0, 0.0, 0.0, 0.0, 0.0, 2.0, 0.0, 0.0, 0.0], "its_top_is_a_crossing_of_the_states_of_muB": [0, 2]}, {"minimum_eV": 4.39, "height_A": -0.0, "nearest_neighbours_A": {"Se": [2.47, 2.47], "W": [2.51, 2.51, 2.52]}}, {"hop": "a copy of another by symmetry", "top_eV": 5.26, "images_height_A": [0.0, -0.33, -0.0, -0.0, -1.07, -1.51, -1.62, -1.94, -2.29, -2.6, -2.97, -3.37, -3.67, -3.78, -3.81], "images_eV": [4.39, 4.99, 5.26, 5.26, 5.28, 5.23, 4.77, 3.45, 3.21, 2.35, 2.22, 2.08, 0.58, 0.1, 0.0], "images_cell_moment_muB": [0.0, 0.0, 0.0, 2.0, 0.0, 0.0, 0.0, 0.0, 0.0, 0.0, 0.0, 0.0, 0.0, 0.0, 0.0], "its_top_is_a_crossing_of_the_states_of_muB": [0, 2]}, {"minimum_eV": 0.0, "height_A": -3.81, "nearest_neighbours_A": {"Se": [2.24]}}], "higher_paths_tops_eV": [5.42, 6.34]}, "structures": {"about": "Cartesian positions in Å, from r²SCAN+rVV10, of the guest and then of 24 of the sheet's atoms about its way.", "cell": [[14.869, 8.585, 0.0], [-14.869, 8.585, 0.0], [0.0, 0.0, 17.0]], "empty": ["W 3.30 1.91 0.00", "Se -3.30 3.82 1.66", "Se -3.30 3.82 -1.66", "W 0.00 1.91 0.00", "Se 1.65 0.95 1.66", "Se 1.65 0.95 -1.66", "W -1.65 4.77 0.00", "Se 0.00 3.82 1.66", "Se 0.00 3.82 -1.66", "W 1.65 4.77 0.00", "Se 3.30 3.82 1.66", "Se 3.30 3.82 -1.66", "W -1.65 -0.95 0.00", "Se 0.00 -1.91 1.66", "Se 0.00 -1.91 -1.66", "W 1.65 -0.95 0.00", "W -4.96 -0.95 0.00", "Se -3.30 -1.91 1.66", "Se -3.30 -1.91 -1.66", "Se -4.96 0.95 1.66", "Se -4.96 0.95 -1.66", "W -3.30 1.91 0.00", "Se -1.65 0.95 1.66", "Se -1.65 0.95 -1.66"], "landing_from_above": ["Se -1.65 0.96 3.80", "W 3.31 1.90 0.00", "Se -3.31 3.82 1.67", "Se -3.31 3.83 -1.68", "W 0.05 1.94 -0.01", "Se 1.66 0.96 1.67", "Se 1.67 0.95 -1.68", "W -1.65 4.76 0.00", "Se 0.01 3.82 1.67", "Se 0.01 3.83 -1.68", "W 1.65 4.78 0.00", "Se 3.30 3.81 1.66", "Se 3.31 3.82 -1.66", "W -1.65 -1.01 -0.01", "Se 0.00 -1.91 1.67", "Se 0.01 -1.92 -1.68", "W 1.64 -0.95 0.00", "W -4.95 -0.95 0.00", "Se -3.30 -1.91 1.67", "Se -3.32 -1.92 -1.68", "Se -4.96 0.96 1.67", "Se -4.97 0.95 -1.68", "W -3.36 1.94 -0.01", "Se -1.65 0.95 1.56", "Se -1.65 0.95 -1.62"], "top_of_the_path": ["Se -1.17 2.43 0.00", "W 3.55 1.64 0.00", "Se -3.31 3.76 1.63", "Se -3.31 3.76 -1.63", "W 1.24 2.69 0.00", "Se 1.73 0.86 1.67", "Se 1.72 0.86 -1.67", "W -1.60 4.95 0.00", "Se 0.14 4.24 1.79", "Se 0.14 4.24 -1.78", "W 1.68 5.22 0.00", "Se 3.21 3.74 1.58", "Se 3.21 3.74 -1.58", "W -1.78 -1.12 0.00", "Se -0.03 -1.93 1.65", "Se -0.02 -1.93 -1.65", "W 1.68 -1.06 0.00", "W -5.07 -1.02 0.00", "Se -3.44 -2.02 1.67", "Se -3.44 -2.02 -1.67", "Se -5.10 0.85 1.72", "Se -5.10 0.85 -1.72", "W -3.51 1.68 0.00", "Se -1.91 0.65 1.78", "Se -1.91 0.65 -1.78"]}, "run_times": ["r²SCAN+rVV10 relaxations of the perfect sheet's unit in VASP, at eight lattice constants (3 atoms): 619 s on 32 vCPUs (AMD EPYC).", "r²SCAN+rVV10 relaxation in VASP, with any trials of other spin states, 11 runs (81 to 82 atoms): 376 to 20,883 s each on 32 vCPUs (AMD EPYC, Intel Xeon).", "a search for resting places and paths, by the learned potential PET-MAD-S 1.6 (82 atoms): 1,113 s on 8 vCPUs (AMD EPYC).", "r²SCAN+rVV10 relaxation of one image across its path, in VASP, 49 runs (82 atoms): 1,410 to 13,305 s each on 16 vCPUs (AMD EPYC, Intel Xeon).", "r²SCAN+rVV10 search for the lowest crossing of two spin states, in VASP, 2 runs (82 atoms): 7,558 to 11,374 s each on 32 vCPUs (AMD EPYC).", "r²SCAN+rVV10 search for a saddle in VASP, with the guest's vibrations and any trials of other spin states there, 7 runs (82 atoms): 2,760 to 13,127 s each on 32 vCPUs (AMD EPYC, Intel Xeon).", "single points in VASP, with any trials of other spin states, by r²SCAN+rVV10, rev-vdW-DF2, RPBE+D3(0), 5 runs (1 to 82 atoms): 692 to 19,916 s each on 16 vCPUs (AMD EPYC, Intel Xeon).", "single points in VASP, with any trials of other spin states, by r²SCAN+rVV10, HSE06+D3(BJ), 4 runs (81 to 82 atoms): 2,302 to 9,256 s each on 32 vCPUs (AMD EPYC).", "single points in VASP, with any trials of other spin states, by r²SCAN+rVV10 (81 atoms): 11,826 s on 16 vCPUs (AMD EPYC).", "single points of the free guest in VASP, with no result as it ran out of memory: 651 s on 8 vCPUs (AMD EPYC).", "single points in VASP, with any trials of other spin states, by r²SCAN+rVV10, HSE06+D3(BJ) (1 atoms): 685 s on 8 vCPUs (AMD EPYC).", "single points in VASP, with any trials of other spin states, by r²SCAN+rVV10 (1 atoms): 141 s on 8 vCPUs (AMD EPYC)."]}